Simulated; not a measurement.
{"formula": "CaTcO3", "space_group": "Pnma", "property": "dielectric response", "method": {"name": "r²SCAN finite displacements for the vibrations and the Born charges, by forces and Berry phases, and HSE06 perturbation theory for the electronic permittivity, at 0 K, in its magnetic order", "program": "dft", "known_error": "In our tests of this method on magnetic insulators in which HSE06 gave a value, most of them with a U, the electronic permittivity was typically 5% from the measured one (12 crystals, whose mean errors reached 10%), and the static one typically 7% (15, many measured at room temperature, whose mean errors reached 21%), but no tested crystal had a moment on a 4d or 5d metal."}, "notes": ["Perturbation theory here doesn't take r²SCAN with spin, so the electronic permittivity is HSE06's, on the same structure.", "The indices and the reflectance, at normal incidence, hold well below the gap and above the vibrations, and the polarisability is by Clausius and Mossotti's relation. A single permittivity is a mean over directions, and the single index and the reflectance follow from the mean electronic permittivity. The principal indices are listed lowest first, and the birefringence is their spread.", "Tensors have x along a and y in the plane of a and b, and a Born tensor is that of the atom at its site's listed position, with a row for each direction of the field. An element's sites are numbered in the structure's order.", "The listed frequencies are harmonic, at Γ and transverse, with each degenerate set given once. Stability away from Γ wasn't calculated.", "The remaining notes are on the crystal's structure and ground state.", "r²SCAN can choose the wrong magnetic order, or give one to a crystal that really has none."], "caution": "Some of these results are doubtful; see the notes after them.", "structure": {"cell": {"a": 5.559, "b": 7.723, "c": 5.397}, "sites": [["Ca", "4c", 0.0539, 0.25, 0.4869], ["Tc", "4a", 0, 0, 0], ["O", "4c", 0.4728, 0.25, 0.5925], ["O", "8d", 0.2041, 0.5476, 0.7007]], "relaxed_in": "r²SCAN", "starting_structure": "a measured one from the Crystallography Open Database"}, "values": {"static_permittivity": 20.7, "electronic_permittivity": 5.97, "ionic_permittivity": 14.7, "refractive_index": 2.44, "principal_refractive_indices": [2.429, 2.43, 2.471], "birefringence": 0.041, "reflectance_below_the_gap": 0.176, "electronic_polarisability_Å3_per_formula_unit": 8.62, "static_permittivity_tensor": [[20.2, 0, 0], [0, 22.0, 0], [0, 0, 19.9]], "electronic_permittivity_tensor": [[6.1, 0, 0], [0, 5.9, 0], [0, 0, 5.9]], "born_charges_e": [{"site": "Ca", "mean": 2.5, "tensor": [[2.51, 0, 0.24], [0, 2.48, 0], [0.13, 0, 2.52]]}, {"site": "Tc", "mean": 5.95, "tensor": [[6.07, -0.01, -0.46], [-0.22, 5.93, -0.73], [0.66, 0.77, 5.83]]}, {"site": "O1", "mean": -2.82, "tensor": [[-1.47, 0, -0.14], [0, -5.21, 0], [0.02, 0, -1.78]]}, {"site": "O2", "mean": -2.81, "tensor": [[-3.55, 0.12, 1.77], [0.11, -1.6, 0.05], [1.79, 0.03, -3.29]]}], "infrared_active_frequencies_cm-1": [138, 159, 165, 186, 205, 219, 234, 289, 291, 295, 296, 312, 314, 334, 342, 362, 364, 391, 419, 426, 478, 513, 528, 542, 547], "permittivity_that_each_adds": [0.33, 0.06, 0.03, 1.23, 0.55, 0.53, 0.01, 0.09, 0.16, 0.44, 1.14, 0.83, 0.08, 0.61, 1.58, 0.84, 1.17, 0.82, 0.21, 0.08, 0.12, 0.0, 1.4, 1.34, 1.04], "other_optical_frequencies_cm-1": [115, 166, 171, 174, 176, 185, 189, 191, 220, 230, 243, 258, 273, 273, 292, 304, 336, 347, 350, 358, 410, 417, 419, 444, 521, 533, 650, 656, 657, 735, 736, 749], "highest_polar_longitudinal_frequency_cm-1": 771}, "ground_state": {"method": "r²SCAN", "program": "dft", "energy_above_hull_meV_per_atom": 0, "magnetic_order": "antiferromagnetic"}, "notes_on_the_results": {"notes": ["Of the 14.7 that the ions add to the mean permittivity, 1.58 comes from the vibration at 342 cm⁻¹ (kinetic energy 52% O and 39% Tc), 1.40 from that at 528 cm⁻¹ (95% O) and 1.34 from that at 542 cm⁻¹ (95% O). The lowest vibration that adds 0.1 or more is at 138 cm⁻¹ (71% Tc and 27% O), and adds 0.33. The polar vibrations' mean frequency, weighted by what each adds and taken over inverse squares, is 298 cm⁻¹.", "The lowest optical vibration's kinetic energy is 47% Tc, 27% O and 27% Ca, and the highest one's 100% O.", "Where the gap without exact exchange is narrow or closed, as it is here, HSE06's electronic permittivity can be far off.", "Whether it has a gap depends on its magnetic state, since it is a metal in at least one other that was tried.", "The structure's symmetry forbids piezoelectricity.", "For comparison, the crystal was relaxed again and calculated wholly in PBEsol, with a U of 3.5 eV on Tc. Its volume there is 0.7% smaller. Its gap on the k-mesh is then 1.87 eV. That gives a mean electronic permittivity of 6.72 and a static one of 19.6, with the lowest vibration at 113 cm⁻¹. That relaxation, and any run in PBEsol with phonons or Berry phases, count in this record's times, but not in its values.", "The remaining notes are on the crystal's structure and ground state.", "Without a U, the gap in r²SCAN of a compound with moments on an open d shell can be several times too narrow."]}, "run_times": {"this_property": ["r²SCAN finite-difference Γ-point phonons with their ground state (20 atoms, 96 k-points, spin-polarised): 5.2 min on 16 vCPUs (AMD EPYC).", "r²SCAN single point with Berry-phase polarisation, 18 runs (20 atoms, 245 k-points, spin-polarised): 15 to 60 s each on 16 vCPUs, summing to 14 min.", "HSE06 single point (20 atoms, 36 k-points, spin-polarised): 37 s on 16 vCPUs (AMD EPYC).", "HSE06 DFPT permittivity and Born charges with their ground state (20 atoms, 36 k-points, further k-points of its own for the field's response, spin-polarised): 9.5 min on 32 vCPUs (Intel Xeon).", "PBEsol+U single point (20 atoms, 36 k-points, spin-polarised): 15 s on 4 vCPUs (AMD EPYC).", "PBEsol+U single point (20 atoms, 180 k-points, spin-polarised): 17 s on 16 vCPUs (AMD EPYC).", "PBEsol+U relaxation (20 atoms, 36 k-points, spin-polarised, 5 steps): 10 s on 16 vCPUs (AMD EPYC).", "PBEsol+U single point with band energies, 6 runs (20 atoms, 180 k-points, spin-polarised): from 12 s (bands at 15 k-points) to 32 s (bands at 102 k-points) on 16 vCPUs (AMD EPYC), summing to 2.0 min.", "PBEsol+U DFPT Γ-point phonons, permittivity and Born charges with their ground state (20 atoms, 72 k-points, further k-points of its own for the field's response, spin-polarised): 2.3 min on 16 vCPUs (AMD EPYC).", "Together these used 12 vCPU-hours."]}}